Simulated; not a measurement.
{"formula": "In3AlSb4", "space_group": "P-43m", "property": "large polarons", "method": {"name": "r²SCAN+rVV10, by Fröhlich's model and Feynman's solution of it, from the band masses, the Born charges and the vibrations at Γ, with the response to a field in r²SCAN", "program": "dft", "known_error": "In our tests on six simple semiconductors and halides, the electrons' coupling lay within 20% of the value that follows from measurements in five (listed by Devreese, arXiv:cond-mat/0004497) and was half of it in CuCl (whose measured phonon we took from memory), and holes, edges of d or f bands and compounds of Pb, Bi or Po weren't tested."}, "notes": ["Spin–orbit coupling is left out. Where the edge is made of the p, d or f levels of In or Sb, it can change a mass severalfold, and the other values change with the mass.", "Masses are in electron masses, at the polar phonons' energy from each band edge, and α is the Fröhlich coupling. The model leaves out short-range forces, which can trap a carrier whatever its α.", "The remaining notes are on the crystal's structure and ground state.", "Without spin–orbit coupling, a narrow gap in r²SCAN+rVV10 of a compound of Sb, Te, Hg or Tl can be too wide as well as too narrow.", "With spin–orbit coupling a gap in r²SCAN+rVV10 is usually too narrow, so it needn't be nearer the real one than the gap without."], "caution": "Some of these results are doubtful; see the notes after them.", "values": {"electron_frohlich_coupling": 0.045, "electron_polaron_binding_meV": 1.1, "electron_polaron_mass_m_e": 0.039, "hole_frohlich_coupling": 0.14, "hole_polaron_binding_meV": 3.3, "hole_polaron_mass_m_e": 0.41, "mean_longitudinal_polar_phonon_meV": 23}, "structure": {"cell": {"a": 6.427}, "sites": [["In", "3c", 0, 0.5, 0.5], ["Al", "1a", 0, 0, 0], ["Sb", "4e", 0.2415, 0.2415, 0.2415]], "relaxed_in": "r²SCAN+rVV10", "starting_structure": "an ordered model of a disordered alloy, made by putting other elements into a structure from the Materials Project or the Crystallography Open Database and relaxing it with the learned potential PET-OMat"}, "ground_state": {"method": "r²SCAN+rVV10", "program": "dft", "energy_above_hull_meV_per_atom": 6, "magnetic_order": "none"}, "notes_on_the_results": {"notes": ["ε∞ is 13.34 and ε₀ is 15.2, and 1/ε∞ − 1/ε₀, as a mean over directions, is 0.00926. The longitudinal polar modes that screen most lie between 23 and 37 meV.", "Electrons, at Γ: the conductivity mass is 0.039, and α uses ⟨√m⟩² = 0.039. Summed over the polar modes, α is 0.05, and with a mean phonon of 23 meV the length √(ħ/2mω) is 64.9 Å. The polaron is bound by 1.1 meV, and its mass is 0.039.", "Holes, at Γ: the conductivity mass is 0.40, and α uses ⟨√m⟩² = 0.38, over 3 bands. Summed over the polar modes, α is 0.14, and with a mean phonon of 23 meV the length √(ħ/2mω) is 20.8 Å. The polaron is bound by 3.3 meV, and its mass is 0.41. With the band's anisotropy, the coupling is taken to add to the polaron's mass as α = 0.16 would in a round band. By direction and band, the masses run from about 0.034 to 2.1 or more, so one mass stands for them only roughly.", "With so narrow a calculated gap, ε∞ and a light band's mass can be far off, and the polarons' values with them.", "The remaining notes are on the crystal's structure and ground state.", "Another structure of this formula, one built by analogy with a form of In₃GaSb₄, in space group I-42m, lies 5 meV per atom below the crystal."]}, "run_times": {"this_property": ["r²SCAN+rVV10 finite-difference Γ-point phonons with their ground state (8 atoms, 128 k-points): 30 s on 16 vCPUs (AMD EPYC).", "r²SCAN DFPT permittivity and Born charges with their ground state (8 atoms, 128 k-points, 128-point k-mesh for the density and further k-points of its own for the field's response): 32 s on 16 vCPUs (AMD EPYC).", "r²SCAN+rVV10 single point with band energies (8 atoms, 5×5×5 k-mesh, bands at 49 k-points): 15 s on 4 vCPUs (AMD EPYC).", "Together these used 18 vCPU-minutes."]}}